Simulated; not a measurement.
{"series": "A free film of Hf0.5Zr0.5O2, 6 layers of cations thick, with 4 in each, at its crystal's own lattice, doped with 1 × (1 Si for Hf) in the cell", "what_changes": "the phase and its face", "about": "These values are gathered from the members' own records, and the series may have further members that aren't given here. A pair of members is compared in the methods that have both. The methods disagree on it if two put it in opposite orders, each by more than any stated margin, and it's otherwise too close to tell if one is within that margin. Signs are counted likewise. A percentage is null where the mean size is within the margin. Agreement between methods doesn't show that they're right.", "quantities": [{"quantity": "the segregation energy from the middle to the top layer, in eV for each atom of the first-named dopant", "methods_and_checks": ["Single points, in VASP unless another code is named, on r²SCAN+rVV10 structures that the learned potential PET-MAD searched, at 0 K with static nuclei. One-shot HSE06 is HSE06's energy and levels on r²SCAN+rVV10's orbitals, without self-consistency. Each member is in the lowest form that was found to keep its phase and its dopants' depth, and their sites in those needn't be alike. r²SCAN+rVV10's segregation energies, against 4 estimated from annealed surfaces (Y in ZrO2 and Al2O3, Ca in MgO and Mg in Al2O3): 143% off on average (our mark is 50%), and 3 are too large in size; 4 of 4 have the right sign. This missed our marks. Their trends across dopants, and the solution energies, are unchecked. A search with twice the effort, from another seed, found a lower form, by over 0.05 eV a cell, in 3 of 35 of the dopants' depths that keep their phase. The largest gain was 1.05 eV a cell, or 70% of their mean solution energy."], "members": [{"member": "antipolar orthorhombic (Pbca), (001)", "note": "Its record lists doubts. Both faces are grooved, as each outer plane has only half of its cations, in ridges. The layers here are equal groups of cations in order of height, so the top one is the ridge and half of the plane under it, and the second has the rest of that plane and half of the next. The middle has that one's other half, so a dopant there can lie as near a face as one in the second layer. Depths count from halfway up the ridge.", "r²SCAN+rVV10": -2.523, "r²SCAN": -2.327, "PBEsol": -2.263, "LDA": -2.577, "one-shot HSE06": -2.211}, {"member": "monoclinic (P2₁/c), (-111)", "r²SCAN+rVV10": -1.154, "r²SCAN": -1.113, "PBEsol": -1.077, "LDA": -1.105, "one-shot HSE06": -1.178}, {"member": "monoclinic (P2₁/c), (001)", "note": "Its record lists doubts.", "r²SCAN+rVV10": -2.005, "r²SCAN": -2.048, "PBEsol": -2.209, "LDA": -2.385, "one-shot HSE06": -2.347}, {"member": "monoclinic (P2₁/c), (111)", "note": "Its record lists doubts.", "r²SCAN+rVV10": -1.905, "r²SCAN": -1.817, "PBEsol": -1.785, "LDA": -1.984, "one-shot HSE06": -1.832}, {"member": "polar orthorhombic (Pca2₁), (001), with 2 × (OH⁻ added on the polarisation's positive face and H⁺ added on its negative one)", "note": "Its record lists doubts. Its top is the polarisation's negative face."}, {"member": "polar orthorhombic (Pca2₁), (010)", "note": "Its record lists doubts.", "r²SCAN+rVV10": -1.041, "r²SCAN": -1.089, "PBEsol": -0.914, "LDA": -0.94, "one-shot HSE06": -1.292}, {"member": "polar orthorhombic (Pca2₁), (100)", "note": "The film leaves its phase with the dopants in the middle, so no value here counts from that. The undoped film may have such a lower form too, whether or not its own record has found one, so this doesn't show that the dopants cause it."}, {"member": "polar orthorhombic (Pca2₁), (111), with 1 × (OH⁻ added on the polarisation's positive face and H⁺ added on its negative one)", "note": "Its record lists doubts. Its top is the polarisation's negative face.", "r²SCAN+rVV10": -1.466, "r²SCAN": -1.439, "PBEsol": -1.369, "LDA": -1.483, "one-shot HSE06": -1.476}, {"member": "tetragonal (P4₂/nmc), (101)", "note": "Its record lists doubts.", "r²SCAN+rVV10": -0.179, "r²SCAN": -0.289, "PBEsol": -0.201, "LDA": -0.017, "one-shot HSE06": -0.487}], "agreement": {"margin": 0.03, "all methods": {"on_each_member's_sign": {"agree": 6, "disagree": 0, "too_close_to_tell": 1}, "on_each_pair's_order": {"agree": 19, "disagree": 2}}, "r²SCAN against r²SCAN+rVV10": {"on_each_member's_sign": {"agree": 7, "disagree": 0}, "on_each_pair's_order": {"agree": 20, "disagree": 0, "too_close_to_tell": 1}, "mean_difference": 0.0216, "mean_absolute_difference_as_percent_of_the_mean_size": 5.4, "mean_absolute_difference_in_changes_between_members_as_percent_of_their_mean_size": 13.1}, "PBEsol against r²SCAN+rVV10": {"on_each_member's_sign": {"agree": 7, "disagree": 0}, "on_each_pair's_order": {"agree": 21, "disagree": 0}, "mean_difference": 0.065, "mean_absolute_difference_as_percent_of_the_mean_size": 8.8, "mean_absolute_difference_in_changes_between_members_as_percent_of_their_mean_size": 17.8}, "LDA against r²SCAN+rVV10": {"on_each_member's_sign": {"agree": 6, "disagree": 0, "too_close_to_tell": 1}, "on_each_pair's_order": {"agree": 21, "disagree": 0}, "mean_difference": -0.0311, "mean_absolute_difference_as_percent_of_the_mean_size": 8.2, "mean_absolute_difference_in_changes_between_members_as_percent_of_their_mean_size": 21.5}, "one-shot HSE06 against r²SCAN+rVV10": {"on_each_member's_sign": {"agree": 7, "disagree": 0}, "on_each_pair's_order": {"agree": 19, "disagree": 2}, "mean_difference": -0.0786, "mean_absolute_difference_as_percent_of_the_mean_size": 12.8, "mean_absolute_difference_in_changes_between_members_as_percent_of_their_mean_size": 30.5}}}, {"quantity": "the segregation energy from the middle to the second layer, in eV for each atom of the first-named dopant", "methods_and_checks": ["Single points, in VASP unless another code is named, on r²SCAN+rVV10 structures that the learned potential PET-MAD searched, at 0 K with static nuclei. One-shot HSE06 is HSE06's energy and levels on r²SCAN+rVV10's orbitals, without self-consistency. Each member is in the lowest form that was found to keep its phase and its dopants' depth, and their sites in those needn't be alike. r²SCAN+rVV10's segregation energies, against 4 estimated from annealed surfaces (Y in ZrO2 and Al2O3, Ca in MgO and Mg in Al2O3): 143% off on average (our mark is 50%), and 3 are too large in size; 4 of 4 have the right sign. This missed our marks. Their trends across dopants, and the solution energies, are unchecked. A search with twice the effort, from another seed, found a lower form, by over 0.05 eV a cell, in 3 of 35 of the dopants' depths that keep their phase. The largest gain was 1.05 eV a cell, or 70% of their mean solution energy."], "members": [{"member": "antipolar orthorhombic (Pbca), (001)", "note": "Its record lists doubts. Both faces are grooved, as each outer plane has only half of its cations, in ridges. The layers here are equal groups of cations in order of height, so the top one is the ridge and half of the plane under it, and the second has the rest of that plane and half of the next. The middle has that one's other half, so a dopant there can lie as near a face as one in the second layer. Depths count from halfway up the ridge.", "r²SCAN+rVV10": -1.545, "r²SCAN": -1.364, "PBEsol": -1.502, "LDA": -1.778, "one-shot HSE06": -1.342}, {"member": "monoclinic (P2₁/c), (-111)", "r²SCAN+rVV10": -0.035, "r²SCAN": -0.019, "PBEsol": -0.014, "LDA": -0.022, "one-shot HSE06": 0.007}, {"member": "monoclinic (P2₁/c), (001)", "note": "Its record lists doubts.", "r²SCAN+rVV10": -0.391, "r²SCAN": -0.43, "PBEsol": -0.592, "LDA": -0.631, "one-shot HSE06": -0.623}, {"member": "monoclinic (P2₁/c), (111)", "note": "Its record lists doubts.", "r²SCAN+rVV10": -0.605, "r²SCAN": -0.546, "PBEsol": -0.555, "LDA": -0.749, "one-shot HSE06": -0.632}, {"member": "polar orthorhombic (Pca2₁), (010)", "note": "Its record lists doubts.", "r²SCAN+rVV10": -0.904, "r²SCAN": -0.913, "PBEsol": -0.848, "LDA": -0.933, "one-shot HSE06": -1.002}, {"member": "polar orthorhombic (Pca2₁), (100)", "note": "The film leaves its phase with the dopants in the middle, so no value here counts from that. The undoped film may have such a lower form too, whether or not its own record has found one, so this doesn't show that the dopants cause it."}, {"member": "tetragonal (P4₂/nmc), (101)", "note": "Its record lists doubts.", "r²SCAN+rVV10": -0.04, "r²SCAN": -0.086, "PBEsol": -0.069, "LDA": 0.008, "one-shot HSE06": -0.171}], "agreement": {"margin": 0.03, "all methods": {"on_each_member's_sign": {"agree": 4, "disagree": 0, "too_close_to_tell": 2}, "on_each_pair's_order": {"agree": 13, "disagree": 1, "too_close_to_tell": 1}}, "r²SCAN against r²SCAN+rVV10": {"on_each_member's_sign": {"agree": 5, "disagree": 0, "too_close_to_tell": 1}, "on_each_pair's_order": {"agree": 14, "disagree": 0, "too_close_to_tell": 1}, "mean_difference": 0.027, "mean_absolute_difference_as_percent_of_the_mean_size": 9.9, "mean_absolute_difference_in_changes_between_members_as_percent_of_their_mean_size": 14.0}, "PBEsol against r²SCAN+rVV10": {"on_each_member's_sign": {"agree": 5, "disagree": 0, "too_close_to_tell": 1}, "on_each_pair's_order": {"agree": 13, "disagree": 1, "too_close_to_tell": 1}, "mean_difference": -0.01, "mean_absolute_difference_as_percent_of_the_mean_size": 11.4, "mean_absolute_difference_in_changes_between_members_as_percent_of_their_mean_size": 14.9}, "LDA against r²SCAN+rVV10": {"on_each_member's_sign": {"agree": 4, "disagree": 0, "too_close_to_tell": 2}, "on_each_pair's_order": {"agree": 14, "disagree": 0, "too_close_to_tell": 1}, "mean_difference": -0.0975, "mean_absolute_difference_as_percent_of_the_mean_size": 20.1, "mean_absolute_difference_in_changes_between_members_as_percent_of_their_mean_size": 22.1}, "one-shot HSE06 against r²SCAN+rVV10": {"on_each_member's_sign": {"agree": 5, "disagree": 0, "too_close_to_tell": 1}, "on_each_pair's_order": {"agree": 13, "disagree": 0, "too_close_to_tell": 2}, "mean_difference": -0.0405, "mean_absolute_difference_as_percent_of_the_mean_size": 20.8, "mean_absolute_difference_in_changes_between_members_as_percent_of_their_mean_size": 26.7}}}, {"quantity": "the segregation energy from the second to the top layer, in eV for each atom of the first-named dopant", "methods_and_checks": ["Single points, in VASP unless another code is named, on r²SCAN+rVV10 structures that the learned potential PET-MAD searched, at 0 K with static nuclei. One-shot HSE06 is HSE06's energy and levels on r²SCAN+rVV10's orbitals, without self-consistency. Each member is in the lowest form that was found to keep its phase and its dopants' depth, and their sites in those needn't be alike. r²SCAN+rVV10's segregation energies, against 4 estimated from annealed surfaces (Y in ZrO2 and Al2O3, Ca in MgO and Mg in Al2O3): 143% off on average (our mark is 50%), and 3 are too large in size; 4 of 4 have the right sign. This missed our marks. Their trends across dopants, and the solution energies, are unchecked. A search with twice the effort, from another seed, found a lower form, by over 0.05 eV a cell, in 3 of 35 of the dopants' depths that keep their phase. The largest gain was 1.05 eV a cell, or 70% of their mean solution energy."], "members": [{"member": "antipolar orthorhombic (Pbca), (001)", "note": "Its record lists doubts. Both faces are grooved, as each outer plane has only half of its cations, in ridges. The layers here are equal groups of cations in order of height, so the top one is the ridge and half of the plane under it, and the second has the rest of that plane and half of the next. The middle has that one's other half, so a dopant there can lie as near a face as one in the second layer. Depths count from halfway up the ridge.", "r²SCAN+rVV10": -0.978, "r²SCAN": -0.963, "PBEsol": -0.761, "LDA": -0.799, "one-shot HSE06": -0.869}, {"member": "monoclinic (P2₁/c), (-111)", "r²SCAN+rVV10": -1.119, "r²SCAN": -1.093, "PBEsol": -1.063, "LDA": -1.083, "one-shot HSE06": -1.185}, {"member": "monoclinic (P2₁/c), (001)", "note": "Its record lists doubts.", "r²SCAN+rVV10": -1.615, "r²SCAN": -1.618, "PBEsol": -1.617, "LDA": -1.753, "one-shot HSE06": -1.724}, {"member": "monoclinic (P2₁/c), (111)", "note": "Its record lists doubts.", "r²SCAN+rVV10": -1.299, "r²SCAN": -1.27, "PBEsol": -1.231, "LDA": -1.234, "one-shot HSE06": -1.2}, {"member": "polar orthorhombic (Pca2₁), (010)", "note": "Its record lists doubts.", "r²SCAN+rVV10": -0.137, "r²SCAN": -0.176, "PBEsol": -0.066, "LDA": -0.007, "one-shot HSE06": -0.291}, {"member": "polar orthorhombic (Pca2₁), (100)", "note": "The film leaves its phase with the dopants in the middle, so no value here counts from that. The undoped film may have such a lower form too, whether or not its own record has found one, so this doesn't show that the dopants cause it.", "r²SCAN+rVV10": -0.42, "r²SCAN": -0.395, "PBEsol": -0.361, "LDA": -0.35, "one-shot HSE06": -0.372}, {"member": "tetragonal (P4₂/nmc), (101)", "note": "Its record lists doubts.", "r²SCAN+rVV10": -0.14, "r²SCAN": -0.202, "PBEsol": -0.132, "LDA": -0.025, "one-shot HSE06": -0.316}], "agreement": {"margin": 0.03, "all methods": {"on_each_member's_sign": {"agree": 5, "disagree": 0, "too_close_to_tell": 2}, "on_each_pair's_order": {"agree": 19, "disagree": 0, "too_close_to_tell": 2}}, "r²SCAN against r²SCAN+rVV10": {"on_each_member's_sign": {"agree": 7, "disagree": 0}, "on_each_pair's_order": {"agree": 20, "disagree": 0, "too_close_to_tell": 1}, "mean_difference": -0.00129, "mean_absolute_difference_as_percent_of_the_mean_size": 3.5, "mean_absolute_difference_in_changes_between_members_as_percent_of_their_mean_size": 5.8}, "PBEsol against r²SCAN+rVV10": {"on_each_member's_sign": {"agree": 7, "disagree": 0}, "on_each_pair's_order": {"agree": 20, "disagree": 0, "too_close_to_tell": 1}, "mean_difference": 0.0681, "mean_absolute_difference_as_percent_of_the_mean_size": 8.4, "mean_absolute_difference_in_changes_between_members_as_percent_of_their_mean_size": 10.7}, "LDA against r²SCAN+rVV10": {"on_each_member's_sign": {"agree": 5, "disagree": 0, "too_close_to_tell": 2}, "on_each_pair's_order": {"agree": 20, "disagree": 0, "too_close_to_tell": 1}, "mean_difference": 0.0653, "mean_absolute_difference_as_percent_of_the_mean_size": 12.8, "mean_absolute_difference_in_changes_between_members_as_percent_of_their_mean_size": 16.0}, "one-shot HSE06 against r²SCAN+rVV10": {"on_each_member's_sign": {"agree": 7, "disagree": 0}, "on_each_pair's_order": {"agree": 19, "disagree": 0, "too_close_to_tell": 2}, "mean_difference": -0.0356, "mean_absolute_difference_as_percent_of_the_mean_size": 13.3, "mean_absolute_difference_in_changes_between_members_as_percent_of_their_mean_size": 20.4}}}, {"quantity": "the solution energy in the middle, against the dopants' and the host's own compounds, in eV for each atom of the first-named dopant", "methods_and_checks": ["Single points, in VASP unless another code is named, on r²SCAN+rVV10 structures that the learned potential PET-MAD searched, at 0 K with static nuclei. One-shot HSE06 is HSE06's energy and levels on r²SCAN+rVV10's orbitals, without self-consistency. Each member is in the lowest form that was found to keep its phase and its dopants' depth, and their sites in those needn't be alike. r²SCAN+rVV10's segregation energies, against 4 estimated from annealed surfaces (Y in ZrO2 and Al2O3, Ca in MgO and Mg in Al2O3): 143% off on average (our mark is 50%), and 3 are too large in size; 4 of 4 have the right sign. This missed our marks. Their trends across dopants, and the solution energies, are unchecked. A search with twice the effort, from another seed, found a lower form, by over 0.05 eV a cell, in 3 of 35 of the dopants' depths that keep their phase. The largest gain was 1.05 eV a cell, or 70% of their mean solution energy."], "members": [{"member": "antipolar orthorhombic (Pbca), (001)", "note": "Its record lists doubts. Both faces are grooved, as each outer plane has only half of its cations, in ridges. The layers here are equal groups of cations in order of height, so the top one is the ridge and half of the plane under it, and the second has the rest of that plane and half of the next. The middle has that one's other half, so a dopant there can lie as near a face as one in the second layer. Depths count from halfway up the ridge.", "r²SCAN+rVV10": 2.111, "r²SCAN": 2.149, "PBEsol": 1.951, "LDA": 1.992, "one-shot HSE06": 2.22}, {"member": "monoclinic (P2₁/c), (-111)", "r²SCAN+rVV10": 2.104, "r²SCAN": 2.152, "PBEsol": 1.999, "LDA": 1.948, "one-shot HSE06": 2.218}, {"member": "monoclinic (P2₁/c), (001)", "note": "Its record lists doubts.", "r²SCAN+rVV10": 1.073, "r²SCAN": 1.23, "PBEsol": 1.257, "LDA": 1.25, "one-shot HSE06": 1.514}, {"member": "monoclinic (P2₁/c), (111)", "note": "Its record lists doubts.", "r²SCAN+rVV10": 2.155, "r²SCAN": 2.186, "PBEsol": 2.064, "LDA": 2.083, "one-shot HSE06": 2.265}, {"member": "polar orthorhombic (Pca2₁), (001), with 2 × (OH⁻ added on the polarisation's positive face and H⁺ added on its negative one)", "note": "Its record lists doubts. Its top is the polarisation's negative face.", "r²SCAN+rVV10": 1.292, "r²SCAN": 1.328, "PBEsol": 1.233, "LDA": 1.209, "one-shot HSE06": 1.469}, {"member": "polar orthorhombic (Pca2₁), (010)", "note": "Its record lists doubts.", "r²SCAN+rVV10": 0.78, "r²SCAN": 0.884, "PBEsol": 0.693, "LDA": 0.653, "one-shot HSE06": 1.084}, {"member": "polar orthorhombic (Pca2₁), (100)", "note": "The film leaves its phase with the dopants in the middle, so no value here counts from that. The undoped film may have such a lower form too, whether or not its own record has found one, so this doesn't show that the dopants cause it."}, {"member": "polar orthorhombic (Pca2₁), (111), with 1 × (OH⁻ added on the polarisation's positive face and H⁺ added on its negative one)", "note": "Its record lists doubts. Its top is the polarisation's negative face.", "r²SCAN+rVV10": 2.155, "r²SCAN": 2.219, "PBEsol": 1.927, "LDA": 1.886, "one-shot HSE06": 2.306}, {"member": "tetragonal (P4₂/nmc), (101)", "note": "Its record lists doubts.", "r²SCAN+rVV10": 0.725, "r²SCAN": 0.821, "PBEsol": 0.674, "LDA": 0.581, "one-shot HSE06": 0.98}], "agreement": {"margin": 0.03, "all methods": {"on_each_member's_sign": {"agree": 8, "disagree": 0}, "on_each_pair's_order": {"agree": 22, "disagree": 5, "too_close_to_tell": 1}}, "r²SCAN against r²SCAN+rVV10": {"on_each_member's_sign": {"agree": 8, "disagree": 0}, "on_each_pair's_order": {"agree": 26, "disagree": 0, "too_close_to_tell": 2}, "mean_difference": 0.0718, "mean_absolute_difference_as_percent_of_the_mean_size": 4.6, "mean_absolute_difference_in_changes_between_members_as_percent_of_their_mean_size": 6.8}, "PBEsol against r²SCAN+rVV10": {"on_each_member's_sign": {"agree": 8, "disagree": 0}, "on_each_pair's_order": {"agree": 22, "disagree": 1, "too_close_to_tell": 5}, "mean_difference": -0.0746, "mean_absolute_difference_as_percent_of_the_mean_size": 7.8, "mean_absolute_difference_in_changes_between_members_as_percent_of_their_mean_size": 17.2}, "LDA against r²SCAN+rVV10": {"on_each_member's_sign": {"agree": 8, "disagree": 0}, "on_each_pair's_order": {"agree": 23, "disagree": 3, "too_close_to_tell": 2}, "mean_difference": -0.0991, "mean_absolute_difference_as_percent_of_the_mean_size": 9.3, "mean_absolute_difference_in_changes_between_members_as_percent_of_their_mean_size": 17.9}, "one-shot HSE06 against r²SCAN+rVV10": {"on_each_member's_sign": {"agree": 8, "disagree": 0}, "on_each_pair's_order": {"agree": 25, "disagree": 1, "too_close_to_tell": 2}, "mean_difference": 0.208, "mean_absolute_difference_as_percent_of_the_mean_size": 13.4, "mean_absolute_difference_in_changes_between_members_as_percent_of_their_mean_size": 18.0}}}, {"quantity": "the solution energy in the top layer, against the dopants' and the host's own compounds, in eV for each atom of the first-named dopant", "methods_and_checks": ["Single points, in VASP unless another code is named, on r²SCAN+rVV10 structures that the learned potential PET-MAD searched, at 0 K with static nuclei. One-shot HSE06 is HSE06's energy and levels on r²SCAN+rVV10's orbitals, without self-consistency. Each member is in the lowest form that was found to keep its phase and its dopants' depth, and their sites in those needn't be alike. r²SCAN+rVV10's segregation energies, against 4 estimated from annealed surfaces (Y in ZrO2 and Al2O3, Ca in MgO and Mg in Al2O3): 143% off on average (our mark is 50%), and 3 are too large in size; 4 of 4 have the right sign. This missed our marks. Their trends across dopants, and the solution energies, are unchecked. A search with twice the effort, from another seed, found a lower form, by over 0.05 eV a cell, in 3 of 35 of the dopants' depths that keep their phase. The largest gain was 1.05 eV a cell, or 70% of their mean solution energy."], "members": [{"member": "antipolar orthorhombic (Pbca), (001)", "note": "Its record lists doubts. Both faces are grooved, as each outer plane has only half of its cations, in ridges. The layers here are equal groups of cations in order of height, so the top one is the ridge and half of the plane under it, and the second has the rest of that plane and half of the next. The middle has that one's other half, so a dopant there can lie as near a face as one in the second layer. Depths count from halfway up the ridge.", "r²SCAN+rVV10": -0.412, "r²SCAN": -0.179, "PBEsol": -0.311, "LDA": -0.586, "one-shot HSE06": 0.009}, {"member": "monoclinic (P2₁/c), (-111)", "r²SCAN+rVV10": 0.95, "r²SCAN": 1.04, "PBEsol": 0.922, "LDA": 0.843, "one-shot HSE06": 1.04}, {"member": "monoclinic (P2₁/c), (001)", "note": "Its record lists doubts.", "r²SCAN+rVV10": -0.932, "r²SCAN": -0.818, "PBEsol": -0.952, "LDA": -1.134, "one-shot HSE06": -0.832}, {"member": "monoclinic (P2₁/c), (111)", "note": "Its record lists doubts.", "r²SCAN+rVV10": 0.25, "r²SCAN": 0.369, "PBEsol": 0.279, "LDA": 0.099, "one-shot HSE06": 0.433}, {"member": "polar orthorhombic (Pca2₁), (001), with 2 × (OH⁻ added on the polarisation's positive face and H⁺ added on its negative one)", "note": "Its record lists doubts. Its top is the polarisation's negative face."}, {"member": "polar orthorhombic (Pca2₁), (010)", "note": "Its record lists doubts.", "r²SCAN+rVV10": -0.261, "r²SCAN": -0.205, "PBEsol": -0.221, "LDA": -0.287, "one-shot HSE06": -0.208}, {"member": "polar orthorhombic (Pca2₁), (100)", "note": "The film leaves its phase with the dopants in the middle, so no value here counts from that. The undoped film may have such a lower form too, whether or not its own record has found one, so this doesn't show that the dopants cause it.", "r²SCAN+rVV10": -0.189, "r²SCAN": -0.064, "PBEsol": -0.036, "LDA": -0.078, "one-shot HSE06": 0.165}, {"member": "polar orthorhombic (Pca2₁), (111), with 1 × (OH⁻ added on the polarisation's positive face and H⁺ added on its negative one)", "note": "Its record lists doubts. Its top is the polarisation's negative face.", "r²SCAN+rVV10": 0.689, "r²SCAN": 0.781, "PBEsol": 0.558, "LDA": 0.403, "one-shot HSE06": 0.83}, {"member": "tetragonal (P4₂/nmc), (101)", "note": "Its record lists doubts.", "r²SCAN+rVV10": 0.546, "r²SCAN": 0.532, "PBEsol": 0.474, "LDA": 0.564, "one-shot HSE06": 0.494}], "agreement": {"margin": 0.03, "all methods": {"on_each_member's_sign": {"agree": 6, "disagree": 1, "too_close_to_tell": 1}, "on_each_pair's_order": {"agree": 26, "disagree": 2}}, "r²SCAN against r²SCAN+rVV10": {"on_each_member's_sign": {"agree": 8, "disagree": 0}, "on_each_pair's_order": {"agree": 27, "disagree": 0, "too_close_to_tell": 1}, "mean_difference": 0.102, "mean_absolute_difference_as_percent_of_the_mean_size": 19.9, "mean_absolute_difference_in_changes_between_members_as_percent_of_their_mean_size": 10.1}, "PBEsol against r²SCAN+rVV10": {"on_each_member's_sign": {"agree": 8, "disagree": 0}, "on_each_pair's_order": {"agree": 28, "disagree": 0}, "mean_difference": 0.009, "mean_absolute_difference_as_percent_of_the_mean_size": 13.6, "mean_absolute_difference_in_changes_between_members_as_percent_of_their_mean_size": 14.4}, "LDA against r²SCAN+rVV10": {"on_each_member's_sign": {"agree": 8, "disagree": 0}, "on_each_pair's_order": {"agree": 27, "disagree": 1}, "mean_difference": -0.102, "mean_absolute_difference_as_percent_of_the_mean_size": 25.4, "mean_absolute_difference_in_changes_between_members_as_percent_of_their_mean_size": 20.3}, "one-shot HSE06 against r²SCAN+rVV10": {"on_each_member's_sign": {"agree": 6, "disagree": 1, "too_close_to_tell": 1}, "on_each_pair's_order": {"agree": 27, "disagree": 1}, "mean_difference": 0.161, "mean_absolute_difference_as_percent_of_the_mean_size": 33.0, "mean_absolute_difference_in_changes_between_members_as_percent_of_their_mean_size": 23.8}}}, {"quantity": "the change in the top's vacuum level over the bottom's, with the dopants in the top layer, in eV", "methods_and_checks": [{"for": ["antipolar orthorhombic (Pbca), (001)", "monoclinic (P2₁/c), (-111)", "monoclinic (P2₁/c), (001)", "monoclinic (P2₁/c), (111)", "polar orthorhombic (Pca2₁), (010)", "polar orthorhombic (Pca2₁), (100)", "tetragonal (P4₂/nmc), (101)"], "about": "Single points, in VASP unless another code is named, on r²SCAN+rVV10 structures that the learned potential PET-MAD searched, at 0 K with static nuclei. One-shot HSE06 is HSE06's energy and levels on r²SCAN+rVV10's orbitals, without self-consistency. Each member is in the lowest form that was found to keep its phase and its dopants' depth, and their sites in those needn't be alike. It hasn't been checked against measurements. A search with twice the effort, from another seed, found a lower form, by over 0.05 eV a cell, in 3 of 35 of the dopants' depths that keep their phase. The largest gain was 1.05 eV a cell, or 70% of their mean solution energy. A doped film often has several nearly tied forms, and which is lowest can change the vacuum's step by 1 eV, or as much as its whole size."}, {"for": ["polar orthorhombic (Pca2₁), (001), with 2 × (OH⁻ added on the polarisation's positive face and H⁺ added on its negative one)", "polar orthorhombic (Pca2₁), (111), with 1 × (OH⁻ added on the polarisation's positive face and H⁺ added on its negative one)"], "about": "Single points, in VASP unless another code is named, on r²SCAN+rVV10 structures that the learned potential PET-MAD searched, at 0 K with static nuclei. One-shot HSE06 is HSE06's energy and levels on r²SCAN+rVV10's orbitals, without self-consistency. Each member is in the lowest form that was found to keep its phase and its dopants' depth, and their sites in those needn't be alike. It hasn't been checked against measurements. A search with twice the effort, from another seed, found a lower form, by over 0.05 eV a cell, in 3 of 35 of the dopants' depths that keep their phase. The largest gain was 1.05 eV a cell, or 70% of their mean solution energy. With hydrogen on the faces, the levels depend on which of several nearly tied arrangements is lowest. In 33 of our first 94 watered films with several forms, those within 0.1 eV of each other differed by over 0.5 eV in the vacuum's step, and by up to 1.9 eV, or 30% of an ionisation energy. A doped film often has several nearly tied forms, and which is lowest can change the vacuum's step by 1 eV, or as much as its whole size."}], "members": [{"member": "antipolar orthorhombic (Pbca), (001)", "note": "Its record lists doubts. Both faces are grooved, as each outer plane has only half of its cations, in ridges. The layers here are equal groups of cations in order of height, so the top one is the ridge and half of the plane under it, and the second has the rest of that plane and half of the next. The middle has that one's other half, so a dopant there can lie as near a face as one in the second layer. Depths count from halfway up the ridge.", "r²SCAN+rVV10": -1.36, "r²SCAN": -1.37, "PBEsol": -1.26, "LDA": -1.27}, {"member": "monoclinic (P2₁/c), (-111)", "r²SCAN+rVV10": 0.72, "r²SCAN": 0.73, "PBEsol": 0.68, "LDA": 0.67}, {"member": "monoclinic (P2₁/c), (001)", "note": "Its record lists doubts. ", "r²SCAN+rVV10": 0.3}, {"member": "monoclinic (P2₁/c), (111)", "note": "Its record lists doubts.", "r²SCAN+rVV10": 0.33, "r²SCAN": 0.33, "LDA": 0.3}, {"member": "polar orthorhombic (Pca2₁), (001), with 2 × (OH⁻ added on the polarisation's positive face and H⁺ added on its negative one)", "note": "Its record lists doubts. Its top is the polarisation's negative face."}, {"member": "polar orthorhombic (Pca2₁), (010)", "note": "Its record lists doubts.", "r²SCAN+rVV10": -0.17, "r²SCAN": -0.16, "PBEsol": -0.15, "LDA": -0.15}, {"member": "polar orthorhombic (Pca2₁), (100)", "note": "The film leaves its phase with the dopants in the middle, so no value here counts from that. The undoped film may have such a lower form too, whether or not its own record has found one, so this doesn't show that the dopants cause it.", "r²SCAN+rVV10": -0.06, "r²SCAN": -0.05, "PBEsol": -0.05, "LDA": -0.05}, {"member": "polar orthorhombic (Pca2₁), (111), with 1 × (OH⁻ added on the polarisation's positive face and H⁺ added on its negative one)", "note": "Its record lists doubts. Its top is the polarisation's negative face.", "r²SCAN+rVV10": 0.89, "r²SCAN": 0.9, "PBEsol": 0.87, "LDA": 0.88}, {"member": "tetragonal (P4₂/nmc), (101)", "note": "Its record lists doubts.", "r²SCAN+rVV10": 0.11, "r²SCAN": 0.12, "PBEsol": 0.11, "LDA": 0.09}]}, {"quantity": "the segregation energy from the middle to the bottom layer, in eV for each atom of the first-named dopant", "methods_and_checks": ["Single points, in VASP unless another code is named, on r²SCAN+rVV10 structures that the learned potential PET-MAD searched, at 0 K with static nuclei. One-shot HSE06 is HSE06's energy and levels on r²SCAN+rVV10's orbitals, without self-consistency. Each member is in the lowest form that was found to keep its phase and its dopants' depth, and their sites in those needn't be alike. r²SCAN+rVV10's segregation energies, against 4 estimated from annealed surfaces (Y in ZrO2 and Al2O3, Ca in MgO and Mg in Al2O3): 143% off on average (our mark is 50%), and 3 are too large in size; 4 of 4 have the right sign. This missed our marks. Their trends across dopants, and the solution energies, are unchecked. A search with twice the effort, from another seed, found a lower form, by over 0.05 eV a cell, in 3 of 35 of the dopants' depths that keep their phase. The largest gain was 1.05 eV a cell, or 70% of their mean solution energy."], "members": [{"member": "polar orthorhombic (Pca2₁), (001), with 2 × (OH⁻ added on the polarisation's positive face and H⁺ added on its negative one)", "note": "Its record lists doubts. Its top is the polarisation's negative face.", "r²SCAN+rVV10": -1.275, "r²SCAN": -1.144, "PBEsol": -1.221, "LDA": -1.347, "one-shot HSE06": -1.095}, {"member": "polar orthorhombic (Pca2₁), (111), with 1 × (OH⁻ added on the polarisation's positive face and H⁺ added on its negative one)", "note": "Its record lists doubts. Its top is the polarisation's negative face.", "r²SCAN+rVV10": -1.494, "r²SCAN": -1.407, "PBEsol": -1.32, "LDA": -1.497, "one-shot HSE06": -1.47}], "agreement": {"margin": 0.03, "all methods": {"on_each_member's_sign": {"agree": 2, "disagree": 0}, "on_each_pair's_order": {"agree": 1, "disagree": 0}}, "r²SCAN against r²SCAN+rVV10": {"on_each_member's_sign": {"agree": 2, "disagree": 0}, "on_each_pair's_order": {"agree": 1, "disagree": 0}, "mean_difference": 0.109, "mean_absolute_difference_as_percent_of_the_mean_size": 7.9, "mean_absolute_difference_in_changes_between_members_as_percent_of_their_mean_size": 20.1}, "PBEsol against r²SCAN+rVV10": {"on_each_member's_sign": {"agree": 2, "disagree": 0}, "on_each_pair's_order": {"agree": 1, "disagree": 0}, "mean_difference": 0.114, "mean_absolute_difference_as_percent_of_the_mean_size": 8.2, "mean_absolute_difference_in_changes_between_members_as_percent_of_their_mean_size": 54.8}, "LDA against r²SCAN+rVV10": {"on_each_member's_sign": {"agree": 2, "disagree": 0}, "on_each_pair's_order": {"agree": 1, "disagree": 0}, "mean_difference": -0.0375, "mean_absolute_difference_as_percent_of_the_mean_size": 2.7, "mean_absolute_difference_in_changes_between_members_as_percent_of_their_mean_size": 31.5}, "one-shot HSE06 against r²SCAN+rVV10": {"on_each_member's_sign": {"agree": 2, "disagree": 0}, "on_each_pair's_order": {"agree": 1, "disagree": 0}, "mean_difference": 0.102, "mean_absolute_difference_as_percent_of_the_mean_size": 7.4, "mean_absolute_difference_in_changes_between_members_as_percent_of_their_mean_size": 71.2}}}]}